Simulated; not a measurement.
{"formula": "Ca2PdNbO6", "space_group": "P2_1/m", "property": "band gap", "method": {"name": "HSE06, without phonons or spin–orbit coupling", "program": "dft", "known_error": "In our one test on a magnet of a 4d or 5d metal HSE06's gap was about 2 eV wider than the measured one, and in 44 magnetic insulators of 3d metals it missed by 0.7 eV on average."}, "notes": ["Whether the gap is direct is judged in the zone of the magnetic cell, which is twice as large as the crystal's primitive cell and folds its bands.", "The remaining notes are on the crystal's structure and ground state.", "r²SCAN can choose the wrong magnetic order, or give one to a crystal that really has none."], "caution": "Some of these results are doubtful; see the notes after them.", "structure": {"cell": {"a": 5.492, "b": 7.67, "c": 5.752, "beta": 93.1}, "sites": [["Ca", "2e", 0.0049, 0.25, 0.4283], ["Ca", "2e", 0.4727, 0.25, 0.9445], ["Pd", "2a", 0, 0, 0], ["Nb", "2d", 0.5, 0, 0.5], ["O", "2e", 0.6001, 0.25, 0.5348], ["O", "2e", 0.883, 0.25, 0.0388], ["O", "4f", 0.2155, 0.0501, 0.6794], ["O", "4f", 0.3079, 0.0526, 0.2059]], "relaxed_in": "r²SCAN", "starting_structure": "a calculated one from the Open Quantum Materials Database"}, "values": {"band_gap_eV": 1.58, "gap_type": "indirect", "least_direct_gap_eV": 1.61, "sizes_of_the_largest_moments_within_atomic_spheres_μB": {"Pd": 0.58, "O": 0.1}}, "ground_state": {"method": "r²SCAN", "program": "dft", "energy_above_hull_meV_per_atom": 63, "band_gap_eV": 0.43, "magnetic_order": "antiferromagnetic"}, "notes_on_the_results": {"notes": ["HSE06 can hold up moments and open a false gap in a compound of a 4d or 5d metal that is really a metal, as many ruthenates and molybdates are."]}, "run_times": {"this_property": ["HSE06 single point with band energies (40 atoms, 16 k-points, bands at 8 k-points, spin-polarised): 71 s on 32 vCPUs (AMD EPYC)."]}}